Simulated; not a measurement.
{"formula": "K3MgIr2O9", "space_group": "P6_3/mmc", "property": "Mössbauer parameters", "of": {"nucleus": "193Ir"}, "method": {"name": "r²SCAN", "program": "dft", "known_error": "These runs use the DFT code's usual PAW data, as the ground state did."}, "notes": ["The hyperfine field rests on the calculated magnetic order, leaves out its orbital and dipolar parts, which can be as large, and isn't given as a value. It has hardly been tested at this nucleus, and may be several times off.", "Spin–orbit coupling is left out, which can move the gradients at and beside Ir. In our tests it moved some heavy elements' by next to nothing, and Bi's in Bi₂Se₃ by over half.", "The gradients are those of the magnetic state, whose order, uneven filling of the orbitals or slight distortion can give a site a gradient or an asymmetry that the structure's symmetry forbids.", "The gradient at Ir depends on how its open d shell is filled, which spin–orbit coupling, left out here, can change. In our tests on four salts of Fe with nearly degenerate d orbitals, the splittings were mostly 1.6 to 3 times too large.", "The remaining notes are on the crystal's structure and ground state.", "Without a U, r²SCAN can turn an insulating oxide or halide with moments into a metal.", "The magnetic orders were compared without spin–orbit coupling, which is strong on Ir, and can change which is lowest.", "r²SCAN can give a metal moments that are too large, or that the real one lacks, and can choose the wrong order."], "caution": "The crystal's structure or ground state is in some doubt; see the notes after the results.", "structure": {"cell": {"a": 5.762, "c": 13.845}, "sites": [["K", "2b", 0, 0, 0.25], ["K", "4f", "1/3", "2/3", 0.1004], ["Mg", "2a", 0, 0, 0], ["Ir", "4f", "1/3", "2/3", 0.6483], ["O", "6h", 0.5251, 0.0502, 0.25], ["O", "12k", 0.1736, 0.3472, 0.5812]], "relaxed_in": "r²SCAN", "starting_structure": "a guess, made by putting other elements into another crystal's structure, and relaxing or resizing it with learned potentials"}, "values": {"sites": {"Ir": {"isomer_shift_mm_per_s": 1.14, "quadrupole_splitting_mm_per_s": -2.29, "Vzz_1e21_V_per_m2": -14.8, "asymmetry": 0.15, "Vzz_axis": "towards a neighbouring O", "contact_hyperfine_field_T": null}}}, "ground_state": {"method": "r²SCAN", "program": "dft", "energy_above_hull_meV_per_atom": 0, "magnetic_order": "antiferromagnetic", "kind_of_order_is_decided_in_this_method": false}, "notes_on_the_results": {"notes": ["The parameters are for atoms at rest. Velocities are for the γ ray of 73 keV. The splitting has the sign of eQVzz, for the ground level's tabulated quadrupole moment Q of +751 mb (Stone, IAEA, INDC(NDS)-0833, 2021).", "At Ir the calculation gives a contact hyperfine field of size 75.5 T.", "By Löwdin's projections in the DFT code, Ir's d orbitals hold 6.57 electrons, and dxy + dx²−y² − (dxz + dyz)/2 − dz² is −0.18, with z along the axis of Vzz. These counts move charge from anions to cations, so they compare only between sites with like neighbours, and to about 0.03 electron. A positive imbalance makes Vzz more positive, but uneven p orbitals, which aren't counted, often outweigh it.", "The isomer shift is against Ir metal, from the density at the nucleus by a straight line that is fitted to the measured shifts of 7 sites. So few sites make the known error itself unsure, and five of them are complex ions, which we calculated in salts of our own choice.", "The remaining notes are on the crystal's structure and ground state.", "The magnetic order is undecided, since the states that were compared may fill their orbitals differently.", "In its magnetic order, a distortion strains the crystal by up to 0.5% and shifts atoms by up to 0.07 Å, which is averaged out in the structure that is given.", "We don't give the band gap with spin–orbit coupling, which is in doubt."]}, "run_times": {"this_property": ["r²SCAN single point with electric field gradients (60 atoms, 126 k-points, spin-polarised): 3.1 min on 16 vCPUs (Intel Xeon).", "r²SCAN single point with electric field gradients on a coarser k-mesh as a check (60 atoms, 60 k-points, spin-polarised): 44 s on 16 vCPUs (Intel Xeon).", "r²SCAN single point (60 atoms, 120 k-points, spin-polarised): 3.9 min on 16 vCPUs (Intel Xeon).", "Together these used 2.1 vCPU-hours."]}}